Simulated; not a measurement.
{"formula": "Rb3InO3", "space_group": "C2/m", "property": "Bader charges", "method": {"name": "r²SCAN, with Bader's analysis of the density", "program": "our DFT code", "known_error": "In our tests on over 100 crystals, our DFT code's and VASP's mean charges of an element differed by 0.01 e in the median, and by about 0.3 e at most, in perchlorates, where our DFT code's match a calculation with all the electrons."}, "notes": ["A Bader charge is not an oxidation state: in a salt it's usually smaller, and in an alloy it also counts how the atoms share the space.", "Our own script averages the atoms' charges, and gives any maximum of the density on a bond between two like atoms of a non-metal or metalloid to those atoms.", "The remaining notes are on the crystal's structure and ground state.", "The gap of an oxide of Zn, Cd, In or tetravalent Sn in r²SCAN is often half the real one."], "caution": "The crystal's structure or ground state is in some doubt; see the notes after the results.", "structure": {"cell": {"a": 7.634, "b": 11.87, "c": 6.969, "beta": 100.96}, "sites": [["Rb", "4g", 0, 0.1943, 0], ["Rb", "4h", 0, 0.2584, 0.5], ["Rb", "4i", 0.3675, 0, 0.1472], ["In", "4i", 0.1783, 0, 0.6475], ["O", "4i", 0.0974, 0, 0.338], ["O", "8j", 0.1969, 0.3584, 0.2298]], "relaxed_in": "r²SCAN", "starting_structure": "a calculated one from the Materials Project"}, "values": {"mean_charges_e": {"Rb": 0.82, "In": 1.65, "O": -1.37}, "mean_basin_volumes_Å3": {"Rb": 26.6, "In": 16.3, "O": 19.6}}, "ground_state": {"method": "r²SCAN", "program": "our DFT code", "energy_above_hull_meV_per_atom": 8, "magnetic_order": "none"}, "notes_on_the_results": {"notes": ["The remaining notes are on the crystal's structure and ground state.", "The crystal lies 8 meV per atom above another structure of this formula, one from the Materials Project in space group P2_1/c."]}, "run_times": {"this_property": ["Our DFT code, r²SCAN single point with Bader charges (14 atoms, 128 k-points): 36 s on 4 vCPUs (Intel Xeon)."]}}